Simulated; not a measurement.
{"formula": "LiYW2O8", "space_group": "P2/c", "property": "effective masses", "method": {"name": "r²SCAN without spin–orbit coupling or phonons, as the bare bands' conductivity masses, averaged over each edge's carriers at 300 K", "program": "The DFT code and BoltzTraP2 26.3.1"}, "notes": ["A carrier's mass is the harmonic mean over directions.", "The distance to the next band is the least at one k-point, among the states within 0.1 eV of the edge.", "Coordinates of k are in the reciprocal axes of the conventional cell.", "The remaining notes are on the crystal's structure and ground state.", "In a wide-gap oxide of Ti, V, Nb, Ta, Mo or W, the gap in r²SCAN is typically 0 to 15% below the measured edge of absorption, by our tests."], "caution": "Some of these results are doubtful; see the notes after them.", "structure": {"cell": {"a": 4.973, "b": 5.891, "c": 10.895, "beta": 113.89}, "sites": [["Li", "2e", 0, 0.2466, 0.25], ["Y", "2f", 0.5, 0.8113, 0.25], ["W", "4g", 0.266, 0.3204, 0.018], ["O", "4g", 0.1489, 0.3923, 0.5954], ["O", "4g", 0.2256, 0.1309, 0.1363], ["O", "4g", 0.2861, 0.1334, 0.893], ["O", "4g", 0.3515, 0.4132, 0.387]], "relaxed_in": "r²SCAN", "starting_structure": "a calculated one from the Materials Project"}, "values": {"electron_mass_mₑ": 5.2, "electron_masses_by_direction_mₑ": {"along b": 3.5, "at 9° from the normal to the bc plane": 4.8, "at 9° from c": 11}, "electron_density_of_states_mass_mₑ": 5.3, "effective_density_of_conduction_states_at_300_K_per_cm3": 3e+20, "conduction_bottom_at": "zone-boundary point k = (0, 0.5, 0)", "distance_to_the_next_conduction_band_eV": 0.0, "hole_mass_mₑ": 3.5, "hole_masses_by_direction_mₑ": {"along b": 2.5, "at 11° from [10−1]": 3.0, "at 31° from the normal to the bc plane": 8.5}, "hole_density_of_states_mass_mₑ": 4.1, "effective_density_of_valence_states_at_300_K_per_cm3": 2.1e+20, "valence_top_at": "zone-boundary point k = (0.5, 0, 0)", "distance_to_the_next_valence_band_eV": 0.0}, "ground_state": {"method": "r²SCAN", "program": "dft", "energy_above_hull_meV_per_atom": 0, "magnetic_order": "none"}, "notes_on_the_results": {"on_the_method": {"known_error": "We have no test on bands as narrow as its electrons' and holes', whose masses depend strongly on the functional, and whose real carriers often hop as small polarons."}}, "run_times": {"this_property": ["r²SCAN single point with band energies, 5 runs (24 atoms, 36 k-points): from 10 s (bands at 57 k-points) to 23 s (bands at 320 k-points) on 16 vCPUs (AMD EPYC), summing to 90 s.", "r²SCAN single point with band energies (24 atoms, 36 k-points, bands at 12 k-points): 14 s on 4 vCPUs (AMD EPYC).", "BoltzTraP2, band interpolation and Boltzmann transport (24 atoms, 12 bands, 482 irreducible k-points): 25 s on 4 vCPUs (Intel Xeon).", "Together these used 27 vCPU-minutes."]}}